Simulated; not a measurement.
{"formula": "Y2RuPt", "space_group": "P4/mmm", "property": "Bader charges", "method": {"name": "r²SCAN, with Bader's analysis of the density", "program": "our DFT code", "known_error": "In our tests on over 100 crystals, our DFT code's and VASP's mean charges of an element differed by 0.01 e in the median, and by about 0.3 e at most, in perchlorates, where our DFT code's match a calculation with all the electrons."}, "notes": ["A Bader charge is not an oxidation state: in a salt it's usually smaller, and in an alloy it also counts how the atoms share the space.", "Our own script averages the atoms' charges, and gives any maximum of the density on a bond between two like atoms of a non-metal or metalloid to those atoms.", "Electrons between the atoms, as in an electride, count as an atom's unless the density has a maximum there.", "The values leave out spin–orbit coupling."], "caution": "The crystal's structure or ground state is in some doubt; see the notes after the results.", "values": {"mean_charges_e": {"Y": 1.64, "Ru": -1.45, "Pt": -1.82}, "mean_basin_volumes_Å3": {"Y": 14.3, "Ru": 25.2, "Pt": 27.3}}, "structure": {"cell": {"a": 4.817, "c": 3.494}, "sites": [["Y", "2e", 0, 0.5, 0.5], ["Ru", "1a", 0, 0, 0], ["Pt", "1c", 0.5, 0.5, 0]], "relaxed_in": "r²SCAN", "starting_structure": "a calculated one from the Alexandria database"}, "ground_state": {"method": "r²SCAN", "program": "our DFT code", "energy_above_hull_meV_per_atom": 32, "magnetic_order": "none"}, "notes_on_the_results": {"notes": ["The remaining notes are on the crystal's structure and ground state.", "The crystal lies 32 meV per atom above another structure of this formula, one from Alexandria in space group P4/mmm too but with its atoms arranged differently."]}, "run_times": {"this_property": ["Our DFT code, r²SCAN single point with Bader charges (4 atoms, 2,548 k-points): 23 s on 4 vCPUs (Intel Xeon)."]}}